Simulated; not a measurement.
{"formula": "Cu2Al2TeSe3", "space_group": "C2", "property": "point defect", "of": {"defect": "N on Te's site"}, "method": {"name": "HSE06 supercell at one k-point, with the atoms held where r²SCAN left them after a search in PBEsol, and corrected for its size", "program": "VASP 6.6.1, with our DFT code for the band gap and the permittivities, and pydefect 0.10.1 for the correction", "known_error": "Only two deep acceptors' levels were checked, which were 0.06 and 0.13 eV deeper than measured."}, "notes": ["Charges from +1 to −1 were calculated, in a supercell of 48 atoms whose images lie 10.7 Å apart. There, at one mean-value k-point, away from Γ, VASP relaxed eight defect structures with PBEsol, and then, with r²SCAN, the best at each charge that the defect held. A relaxation stops, often at its first step in the second functional, once it is predicted to gain under 4 meV more in the first or 8 meV in the second, and that gain is counted. One that runs out of steps may have up to 50 meV left. The size correction (after Kumagai and Oba) uses a static permittivity of 9.1 to 9.6 by axis.", "Only the nearest neighbours are listed, so longer bonds may be left out.", "A shallow level's depth isn't the hybrid's own, since the model takes its mass and permittivity from the study in r²SCAN.", "The remaining notes are on the crystal's structure and ground state.", "r²SCAN puts Cu's and Ag's filled d levels too high, so such a compound's gap is typically 0.6 to 1.1 eV too narrow, and can close."], "caution": "Some of these results are doubtful; see the notes after them.", "structure": {"cell": {"a": 12.59, "b": 5.707, "c": 5.71, "beta": 116.33}, "sites": [["Cu", "4c", 0.1308, 0, 0.8678], ["Al", "4c", 0.1294, 0.5241, 0.3908], ["Te", "2a", 0, 0.2559, 0], ["Se", "2b", 0, 0.7636, 0.5], ["Se", "4c", 0.25, 0.2647, 0.746]], "relaxed_in": "r²SCAN", "starting_structure": "a calculated one from the Open Quantum Materials Database"}, "values": {"host_band_gap_eV": 2.09, "stable_charges": [0, -1], "transition_levels": [{"charges": "0/-1", "above_valence_band_eV": 0.08, "below_conduction_band_eV": 2.01, "kind": "shallow acceptor"}]}, "ground_state": {"method": "r²SCAN", "program": "our DFT code", "energy_above_hull_meV_per_atom": 16, "magnetic_order": "none"}, "notes_on_the_results": {"notes": ["VASP then ran HSE06 on two of the defect's structures and on the perfect cell, with the atoms held. Those are the states that were stable in r²SCAN or might become so, and the hybrid hasn't tested any other charge. The valence-band top is the perfect cell's highest level, moved by r²SCAN's step from its k-point to the true top, and the gap of 2.1 eV is HSE06's by our DFT code. These values leave out spin–orbit coupling, which narrows the ground state's gap by 0.04 eV.", "As the Fermi level rises through the gap, the defect's charge goes from 0 to −1. (0/−1) is shallow: no deeper state of its hole was found, and a hydrogen-like model with a calculated band mass of 0.53 free-electron masses binds it by roughly 0.083 eV. No positive state was found to be stable in the gap.", "Counting from the valence-band top, the study from r²SCAN's energies, in the same gap, has (0/−1) shallow, about 0.083 eV from the valence-band top by a hydrogen-like model.", "At a charge of −1, it has 2 Al at 1.84 Å and 2 Cu at 1.99 Å, where Te had 2 Cu at 2.55 Å and 2 Al at 2.60 Å, and lies 0.4 Å off the site, and 2 Cu atoms have moved 0.8 Å towards the defect's site.", "In HSE06 some of the charge is in a band at a charge of 0, so that state is left out.", "These further numbers aren't settled. A state at a charge of 0 isn't counted, since some of the charge is in a band. If it is counted, then by HSE06's own states, at 0 and −1, (0/−1) lies 0.08 eV above the valence-band top. The energy of so spread a hole depends on the cell. At its one k-point, the perfect crystal's highest filled level lies 0.17 eV below the valence-band top, and the hole gains up to 0.12 eV by exchange with itself."]}, "run_times": {"this_property": ["Our DFT code, r²SCAN single point (8 atoms, 48 k-points): 7 s on 4 vCPUs (Intel Xeon 6975P-C).", "Our DFT code, HSE06 single point with band energies (8 atoms, 75 k-points, bands at 2 k-points): 97 s on 16 vCPUs (AMD EPYC).", "Our DFT code, r²SCAN single point with band energies (8 atoms, 5×5×5 k-mesh, bands at 4 k-points): 20 s on 4 vCPUs (AMD EPYC).", "Our DFT code, r²SCAN DFPT Γ-point phonons, permittivity and Born charges with their ground state (8 atoms, 128 k-points, further k-points of its own for the field's response): 79 s on 16 vCPUs (AMD EPYC).", "pydefect, finite-size charge corrections, 8 runs: 2 to 3 s each on 4 vCPUs (AMD EPYC), summing to 18 s.", "Its runs, timed or not, include those on the perfect crystal, and the semilocal search for the defect's structures."]}}